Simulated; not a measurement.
{"formula": "MgTiRhIr", "space_group": "F-43m", "property": "plasma frequency and Fermi velocity", "method": {"name": "r²SCAN", "program": "The DFT code and BoltzTraP2 26.3.1", "known_error": "In our tests on 28 metals, its plasma frequencies missed the measured ones by 13% in the median and were mostly too high, most of all in the magnets Fe and FeSn, at 1.7 and 2.6 times the measured."}, "notes": ["BoltzTraP2 interpolated the bands from 752 irreducible k-points. The sums over the Fermi surface are at 300 K, without spin–orbit coupling. The plasma frequency is Drude's, unscreened. All electrons are taken to have one mean free path λ, which isn't calculated. Correlations that make electrons heavier are left out."], "values": {"plasma_frequency_eV": 1.7, "rms_fermi_velocity_1e5_m_per_s": 4.83, "resistivity_times_mean_free_path_1e-16_ohm_m2": 86.7}, "structure": {"cell": {"a": 6.149}, "sites": [["Mg", "4a", 0, 0, 0], ["Ti", "4b", 0.5, 0.5, 0.5], ["Rh", "4c", 0.25, 0.25, 0.25], ["Ir", "4d", 0.75, 0.75, 0.75]], "relaxed_in": "r²SCAN", "starting_structure": "a calculated one from the Alexandria database"}, "ground_state": {"method": "r²SCAN", "program": "dft", "energy_above_hull_meV_per_atom": 0, "magnetic_order": "none"}, "notes_on_the_results": {"notes": ["On their own k-mesh, these sums have 0.069 states per eV and atom at the Fermi level."]}, "run_times": {"this_property": ["r²SCAN single point with band energies, 7 runs (4 atoms, 9×9×9 k-mesh): from 7 s (bands at 56 k-points) to 18 s (bands at 752 k-points) on 4 vCPUs (AMD EPYC), summing to 93 s.", "BoltzTraP2, band interpolation and Boltzmann transport, 4 runs (4 atoms, 5 bands): from 11 s (120 irreducible k-points) to 22 s (752 irreducible k-points) on 4 vCPUs (AMD EPYC), summing to 57 s.", "Together these used 10 vCPU-minutes."]}}